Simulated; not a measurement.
{"formula": "Y2InAl", "space_group": "Amm2", "property": "optical response and colour of a metal", "method": {"name": "r²SCAN", "program": "dft", "known_error": "In our tests on 21 metals, its reflectance near 633 nm missed the measured one by 4 percentage points in the median, but by 19 to 28 in copper, TiN and AuAl₂, and in an earlier test by 38 in VN."}, "notes": ["The spectrum is that of independent particles, without local fields or spin–orbit coupling. The free electrons' damping isn't calculated, but taken as 0.1 eV. The transitions between bands are smeared by 0.1 eV, and their lifetimes, which would smooth peaks and dips, are left out.", "A reflectance is a flat surface's at normal incidence, and the colour is that of its mirror reflection in daylight. They and ε are means over polarisations. The film is free-standing and has that mean ε, and the sunlight is AM1.5G. The sphere is far smaller than the wavelength, and a value for a range is a mean over photon energy.", "These are the figures of the magnetic order that is given, and can change much with that order. The plasma energy and colour can be far off if the moments are false.", "The lowest plasmon is taken as the first energy at which ε₁ rises through zero with an ε₂ under 2, or under 5 if that zero is sharp. The strongest peak of energy loss can lie far higher. Over 8 eV ε₁ often grazes zero, so the plasmon can be many eV wide, and another zero could have counted. Its energy hasn't been tested against measurement."], "caution": "The crystal's structure or ground state is in some doubt; see the notes after the results.", "structure": {"cell": {"a": 4.272, "b": 4.467, "c": 11.284}, "sites": [["Y", "2a", 0, 0, 0], ["Y", "2b", 0.5, 0, 0.279], ["In", "2a", 0, 0, 0.7154], ["Al", "2b", 0.5, 0, 0.5609]], "relaxed_in": "r²SCAN", "starting_structure": "a calculated one from the Alexandria database"}, "values": {"unscreened_plasma_energy_of_free_electrons_eV": 3.14, "least_unscreened_plasma_energy_over_polarisations_eV": 2.56, "polarisation_of_plasmon_and_onset": "along a", "lowest_plasmon_eV": 12.52, "interband_onset_eV": null, "reflectance_percent": {"450 nm": 37, "550 nm": 45, "633 nm": 48, "650 nm": 49}, "permittivity_at_633_nm": {"ε1": -2.0, "ε2": 13}, "interband_ε2": {"0.5 eV": 34, "0.75 eV": 29, "1 eV": 20, "1.25 eV": 22, "1.5 eV": 18, "2 eV": 12, "3 eV": 9.0, "5 eV": 11}, "plasmonic_quality_−ε1/ε2_at_633_nm": 0.16, "colour_CIELAB": {"L*": 72, "a*": 2, "b*": 9, "C*": 9}, "sunlight_absorbed_by_an_opaque_piece_percent": 50, "daylight_through_a_10_nm_film_percent": 41, "width_of_hyperbolic_range_eV": 0.0, "absorption_of_a_small_sphere_in_water_um2_per_um3": {"400 to 700 nm": 22, "700 to 1350 nm": 7.3}, "mean_interband_ε2_from_800_to_2500_nm": 24}, "ground_state": {"method": "r²SCAN", "program": "dft", "energy_above_hull_meV_per_atom": 52, "magnetic_order": "ferromagnetic"}, "notes_on_the_results": {"notes": ["The free electrons' plasma energy is 3.14 eV (3.6 along a, 3.2 along b and 2.6 along c). The plasmon is given for light polarised along a, where the crystal conducts best. That polarisation's ε₁ first rises through zero at 1.95 eV, but with an ε₂ of 8.1 that is too damped to count as a plasmon. The lowest zero that is sharp, or has little loss, is the plasmon at 12.52 eV.", "Up to 8 eV, the mean ε₂ of the transitions between bands has a local peak of 11 at 4.7 eV. For light polarised along a, the ε₂ of the transitions between bands is already over 1 at 0.3 eV, the lowest energy that is looked at, so no onset is given. A clear window, in which it stays under 1 just above the plasmon, is looked for only where the plasmon lies under 5 eV.", "At 633 nm, by axis, ε is 0.22 + 8.1i along a, 2.3 + 12i along b and −8.6 + 19i along c. Depending on the polarisation, it reflects 38% along a, 42% along b and 63% along c, a contrast of 25 points.", "The absorption of a small sphere of it in water has no strong, clear peak between 0.5 and 5 eV, but rises to 46 μm² per μm³ by 5 eV. The sphere's plasmon needs ε₁ near −3.5 and a small ε₂.", "From 0.63 eV to 2.54 eV, ε₁ is negative for one polarisation and positive for another, and that is the widest of several such stretches. But to count as hyperbolic it has to be larger in size than ε₂ in both, and no such range is 0.05 eV wide. Within that stretch it comes nearest at 0.97 eV, where ε is −5.6 + 26i along a, −5.2 + 17i along b and 7.4 + 23i along c.", "The remaining notes are on the crystal's structure and ground state.", "DFT often gives a metal weak moments that the real one lacks, so this one's may not be real."]}, "run_times": {"this_property": ["r²SCAN single point with independent-particle optics (4 atoms, 1,944 k-points, 972-point k-mesh for the optics, 62 bands, k·p interpolation between the k-points, spin-polarised): 51 s on 16 vCPUs (Intel Xeon)."]}}